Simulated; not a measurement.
{"formula": "K2TiF6", "space_group": "P6_3mc", "property": "effective masses", "method": {"name": "r²SCAN without spin–orbit coupling or phonons, as the bare bands' conductivity masses, averaged over each edge's carriers at 300 K", "program": "The DFT code and BoltzTraP2 26.3.1"}, "notes": ["A carrier's mass is the harmonic mean over directions.", "The distance to the next band is the least at one k-point, among the states within 0.1 eV of the edge.", "Values are capped at 50 mₑ. A heavier mass is only rough, and the interpolation's noise can make it far too light.", "The remaining notes are on the crystal's structure and ground state.", "The gap of a halide in r²SCAN is typically 25 to 35% too narrow, by our tests."], "caution": "Some of these results are doubtful; see the notes after them.", "structure": {"cell": {"a": 5.784, "c": 9.248}, "sites": [["K", "2a", 0, 0, 0], ["K", "2b", "1/3", "2/3", 0.2263], ["Ti", "2b", "1/3", "2/3", 0.8389], ["F", "6c", 0.1758, 0.8242, 0.731], ["F", "6c", 0.4837, 0.5163, 0.9595]], "relaxed_in": "r²SCAN", "starting_structure": "a calculated one from the Materials Cloud three-dimensional crystals database, as copied in the data set Massive Atomic Diversity"}, "values": {"electron_mass_mₑ": 50, "electron_masses_by_direction_mₑ": {"in the ab plane": 36, "along c": "over 50"}, "electron_density_of_states_mass_mₑ": "over 50", "conduction_bottom_at": "Γ", "distance_to_the_next_conduction_band_eV": 0.0, "hole_mass_mₑ": 13, "hole_masses_by_direction_mₑ": {"in the ab plane": 14, "along c": 12}, "hole_density_of_states_mass_mₑ": 20, "effective_density_of_valence_states_at_300_K_per_cm3": 2.3e+21, "valence_top_at": "Γ", "distance_to_the_next_valence_band_eV": 0.0}, "ground_state": {"method": "r²SCAN", "program": "dft", "energy_above_hull_meV_per_atom": 11, "magnetic_order": "none"}, "notes_on_the_results": {"notes": ["Electrons, whose edge lies at Γ: 35.5 mₑ in the ab plane and 240 along c, with a harmonic mean of 49.7. Their density-of-states mass, with all bands and valleys, is 51 mₑ. At the edge's own wavevector, the next band lies 0.02 eV higher. Among the states within 0.1 eV of the edge, that vertical distance falls to zero.", "Three bands meet at the valence top.", "The interpolation failed our checks on a uniform k-mesh of 245 points, so these masses are from one of 700, with any finer points near the band edges.", "The remaining notes are on the crystal's structure and ground state.", "The crystal lies 11 meV per atom above another structure of this formula, a measured one (COD 2310962) in space group P-3m1."], "on_the_method": {"known_error": "We have no test on bands as narrow as its electrons' and holes', whose masses depend strongly on the functional, and whose real carriers often hop as small polarons."}}, "run_times": {"this_property": ["r²SCAN single point with band energies, 4 runs (18 atoms, 48 k-points): from 11 s (bands at 1 k-point) to 28 s (bands at 41 k-points) on 4 vCPUs (AMD EPYC), summing to 72 s.", "r²SCAN single point with band energies, 7 runs (18 atoms, 48 k-points): from 14 s (bands at 115 k-points) to 38 s (bands at 320 k-points) on 16 vCPUs (AMD EPYC), summing to 3.2 min.", "BoltzTraP2, band interpolation and Boltzmann transport, 2 runs (18 atoms, 17 bands): 12 s (37 irreducible k-points) and 15 s (278 irreducible k-points) on 4 vCPUs (AMD EPYC).", "Together these used 58 vCPU-minutes."]}}